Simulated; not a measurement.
{"material": "amorphous Si₅₉C₃₀H₁₁ at 2.535 g/cm³", "family": "covalent amorphous films", "design": {"base": "Si", "second": "H", "second_percent": 11, "third": "C", "third_percent": 30, "fourth": null, "fourth_percent": 0, "packing": 105}, "nominal_atomic_percent": {"C": 30.0, "H": 11.0, "Si": 59.0}, "method": "One cell of this glass, which learned potentials quenched from the melt and DFT then relaxed. One cell's values scatter about the glass's. Springs hindered gas molecules from forming while it was hot, and where there is Si they also hinder any O from bonding to C or H. The density is an input. So fast a quench leaves far more dangling bonds than a real film has, and the composition may really crystallise or unmix. VASP then calculated the cells in r²SCAN+rVV10 at one k-point, without spin. A cell counts as relaxed if no force is over 0.15 eV/Å. A learned potential proposes how the ions follow a strain or a field, and directions in which it slides are pinned. That can leave one cell's modulus a fifth too high. The moduli are Voigt's averages, an upper bound. Neighbours are counted within 0.4 Å of the sum of their covalent radii but not across four-membered rings, and their means are over the atoms other than hydrogen. The mean bond length averages each kind of bond's median, and leaves out bonds to hydrogen. The formation energy is from the elements' crystals and molecules, whose runs had their own cutoff and k-meshes, with no correction. The electrons' responses are plain r²SCAN's. The spectrum is of independent electrons on a finer mesh, with the empty bands raised by HSE06's shift. The index is at 633 nm, from ε∞ in a finite field, with that spectrum's dispersion. A defect's absorption can pull a cell's index below √ε∞.", "check_against_measurements": {"summary": "Against measurements on deposited films, at their measured densities, this method's mean error, and its root-mean-square error in a change, were: Young's modulus 15% high and 31% (9 cases, and 4 with no value); index 31% high and 76% (10 cases, and 7 with no value); dielectric constant κ 4% low and 23% (13 cases, and 1 with no value). Over amorphous materials of all sorts, they were 1% high and 2% for 50 bond lengths, and 1% high and 13% for 53 coordination numbers. The index did no better than predicting no change. No formation energy or thermal conductivity was compared.", "properties": {"Young's modulus": {"bar": "missed, with an error in a change of 31%, against a bar of 22% and 143% for predicting no change", "least_change_taken_as_resolved": "37%"}, "dielectric constant κ": {"bar": "missed, with an error in a change of 23%, against a bar of 15% and 40% for predicting no change", "least_change_taken_as_resolved": "27%"}, "mean bond length": {"bar": "missed, with an error in a change of 2.7% among films, against a bar of 2% and 22% for predicting no change", "least_change_taken_as_resolved": "4%"}, "mean coordination number": {"bar": "missed, with an error in a change of 13% (15% among films), against a bar of 10% and 69% for predicting no change", "least_change_taken_as_resolved": "17%"}}, "failed": {"refractive index": "an error in a change of 76%, against a bar of 3.5% and 18% for predicting no change"}}, "atoms_in_the_cell": {"C": 32, "H": 12, "Si": 63}, "density_g_per_cm3": 2.535, "youngs_modulus_gpa": 163.299, "mean_coordination": 3.937, "mean_bond_length_angstrom": 2.043, "formation_energy_ev_per_atom": 0.173, "pressure_gpa": -0.625, "static_dielectric_constant": 13.962, "refractive_index": 3.263, "bulk_modulus_gpa": 85.73, "shear_modulus_gpa": 69.046, "electronic_dielectric_constant": 10.289, "hse06_gap_between_levels_at_gamma_ev": 0.809, "failures": [], "structure_from_the_learned_potential": {"cubic_cell_side_angstrom": 11.236, "positions_angstrom": {"C": [[9.64, 8.167, 7.492], [8.94, 8.29, 4.144], [10.482, 1.197, 8.26], [8.058, 3.727, 1.621], [8.897, 3.734, 7.468], [5.12, 6.096, 9.78], [1.186, 7.755, 6.812], [0.734, 0.62, 5.457], [2.795, 5.107, 7.327], [3.144, 2.86, 5.055], [10.658, 2.935, 3.728], [1.61, 3.018, 9.294], [9.059, 1.382, 5.637], [2.452, 1.015, 7.488], [10.108, 3.231, 10.423], [5.323, 3.419, 2.801], [5.96, 3.713, 8.304], [9.571, 5.676, 2.779], [6.594, 6.312, 2.929], [0.476, 3.262, 6.488], [0.597, 7.583, 3.844], [2.357, 7.327, 9.476], [6.75, 2.124, 10.925], [0.692, 9.999, 8.811], [5.059, 5.27, 5.269], [10.15, 5.762, 5.653], [5.873, 8.317, 5.046], [11.132, 5.496, 8.49], [8.1, 5.001, 9.945], [7.182, 6.249, 7.17], [4.22, 7.452, 7.179], [7.819, 4.091, 4.602]], "H": [[6.97, 1.25, 2.291], [4.206, 11.014, 2.249], [1.182, 4.937, 4.357], [5.104, 3.867, 7.647], [10.135, 0.134, 3.388], [4.778, 0.943, 3.91], [4.803, 0.65, 6.148], [6.895, 8.954, 2.644], [6.574, 1.522, 4.498], [7.51, 1.53, 8.245], [10.864, 1.359, 1.606], [0.1, 7.058, 10.755]], "Si": [[3.591, 11.119, 6.527], [11.236, 4.098, 0.491], [5.322, 7.716, 10.919], [0.058, 1.951, 9.761], [5.287, 2.758, 9.738], [7.577, 8.321, 10.195], [9.63, 4.46, 9.015], [1.217, 4.225, 7.886], [3.695, 4.34, 5.842], [2.006, 10.624, 4.832], [7.799, 7.938, 7.768], [10.132, 9.389, 8.873], [8.47, 5.052, 6.177], [8.282, 3.396, 11.018], [6.138, 4.75, 3.922], [2.933, 7.763, 11.223], [10.47, 6.187, 1.21], [4.358, 4.615, 10.74], [5.065, 10.175, 10.075], [3.947, 4.012, 1.658], [8.375, 10.989, 6.365], [8.797, 9.922, 0.174], [2.993, 6.095, 1.858], [7.27, 2.784, 7.476], [9.122, 3.918, 3.186], [3.13, 10.171, 2.812], [7.21, 0.273, 10.438], [4.293, 9.295, 7.803], [1.82, 2.049, 5.993], [9.635, 9.137, 5.761], [4.307, 8.373, 3.798], [8.915, 0.086, 8.621], [0.211, 8.184, 2.114], [1.735, 9.499, 0.984], [3.067, 1.852, 9.036], [10.062, 2.414, 6.944], [2.706, 1.991, 1.674], [7.14, 7.964, 3.737], [9.45, 9.271, 2.505], [0.385, 2.534, 2.135], [10.836, 6.754, 7.141], [5.618, 6.757, 6.149], [8.52, 6.434, 11.056], [1.889, 8.694, 8.303], [7.924, 5.656, 1.863], [10.456, 1.171, 4.467], [1.015, 10.969, 10.468], [2.348, 6.876, 3.975], [0.041, 4.263, 5.016], [6.629, 5.356, 8.823], [0.932, 6.224, 9.848], [5.144, 7.079, 2.014], [7.517, 2.356, 5.259], [2.014, 4.303, 10.601], [3.225, 0.451, 10.901], [4.088, 2.222, 3.638], [2.66, 6.755, 6.299], [0.7, 0.225, 7.49], [3.694, 6.353, 8.571], [6.456, 9.499, 6.448], [6.617, 2.548, 1.663], [10.101, 6.798, 4.112], [0.695, 8.776, 5.286]]}}, "structure_relaxed_by_dft": {"cubic_cell_side_angstrom": 11.236, "positions_angstrom": {"C": [[9.652, 8.14, 7.295], [8.919, 8.285, 4.131], [10.495, 1.192, 8.273], [8.031, 3.731, 1.612], [8.888, 3.714, 7.486], [5.141, 6.169, 9.799], [1.172, 7.753, 6.772], [0.731, 0.598, 5.463], [2.799, 5.116, 7.329], [3.146, 2.855, 5.061], [10.62, 2.853, 3.707], [1.612, 3.019, 9.293], [9.034, 1.364, 5.659], [2.44, 1.016, 7.497], [10.106, 3.251, 10.431], [5.305, 3.419, 2.801], [5.966, 3.791, 8.293], [9.563, 5.639, 2.787], [6.579, 6.296, 2.93], [0.472, 3.252, 6.48], [0.567, 7.552, 3.846], [2.352, 7.336, 9.48], [6.691, 2.169, 10.892], [0.695, 10.011, 8.785], [5.04, 5.29, 5.261], [10.151, 5.705, 5.631], [5.858, 8.33, 5.039], [11.126, 5.502, 8.474], [8.116, 5.065, 9.941], [7.188, 6.281, 7.168], [4.205, 7.48, 7.183], [7.806, 4.071, 4.606]], "H": [[6.94, 1.235, 2.253], [4.227, 10.987, 2.236], [1.149, 4.862, 4.273], [5.151, 3.966, 7.588], [10.088, 11.223, 3.462], [4.777, 0.916, 3.915], [4.743, 0.612, 6.141], [6.879, 8.911, 2.587], [6.555, 1.521, 4.499], [7.382, 1.533, 8.264], [10.865, 1.29, 1.556], [0.068, 7.074, 10.73]], "Si": [[3.543, 11.072, 6.559], [0.029, 4.095, 0.516], [5.203, 7.787, 10.98], [0.066, 1.96, 9.768], [5.254, 2.818, 9.695], [8.498, 8.544, 10.205], [9.629, 4.473, 9.016], [1.213, 4.217, 7.878], [3.714, 4.322, 5.862], [2.012, 10.607, 4.816], [7.85, 7.971, 7.748], [10.158, 9.225, 8.775], [8.463, 5.033, 6.181], [8.264, 3.432, 11.006], [6.13, 4.743, 3.924], [2.89, 7.759, 0.02], [10.462, 6.163, 1.217], [4.358, 4.654, 10.74], [5.142, 10.101, 10.076], [3.943, 4.023, 1.647], [8.384, 10.986, 6.423], [8.895, 10.402, 0.447], [2.987, 6.087, 1.888], [7.244, 2.793, 7.504], [9.094, 3.888, 3.184], [3.141, 10.161, 2.8], [7.203, 0.305, 10.48], [4.504, 9.308, 7.775], [1.823, 2.048, 5.998], [9.633, 9.159, 5.694], [4.271, 8.346, 3.822], [8.994, 0.017, 8.682], [0.15, 8.188, 2.126], [1.675, 9.48, 1.006], [3.101, 1.865, 9.041], [10.058, 2.406, 6.965], [2.718, 1.971, 1.656], [7.107, 7.951, 3.727], [9.399, 9.32, 2.573], [0.375, 2.469, 2.113], [10.824, 6.709, 7.081], [5.613, 6.769, 6.15], [8.537, 6.466, 11.104], [1.739, 8.605, 8.316], [7.908, 5.654, 1.878], [10.428, 1.128, 4.504], [0.942, 10.952, 10.524], [2.327, 6.85, 3.992], [0.02, 4.21, 4.985], [6.644, 5.424, 8.824], [0.91, 6.22, 9.844], [5.124, 7.084, 2.03], [7.486, 2.352, 5.284], [2.019, 4.306, 10.601], [3.205, 0.408, 10.855], [4.081, 2.2, 3.634], [2.657, 6.749, 6.286], [0.712, 0.237, 7.509], [3.701, 6.369, 8.571], [6.482, 9.504, 6.437], [6.585, 2.55, 1.64], [10.089, 6.758, 4.111], [0.682, 8.784, 5.239]]}}, "run_times": ["melt and quenches on learned NEPs in LAMMPS, and an anneal on PET-MAD-S 1.6, 6 runs (107 to 110 atoms): 2,957 to 3,975 s each on 4 vCPUs (Intel Xeon).", "r²SCAN+rVV10 relaxation in VASP, 6 runs (107 to 110 atoms): 504 to 1,067 s each on 16 vCPUs (AMD EPYC, Intel Xeon).", "r²SCAN response to a field in VASP, 4 runs (107 to 110 atoms): 986 to 2,064 s each on 16 vCPUs (AMD EPYC, Intel Xeon).", "r²SCAN+rVV10 force constants in VASP, 4 runs (107 to 110 atoms): 543 to 792 s each on 16 vCPUs (AMD EPYC).", "r²SCAN+rVV10 elastic constants in VASP, 6 runs (107 to 110 atoms): 811 to 1,276 s each on 16 vCPUs (AMD EPYC, Intel Xeon).", "HSE06 levels in VASP, 4 runs (107 to 110 atoms): 85 to 126 s each on 16 vCPUs (AMD EPYC, Intel Xeon).", "r²SCAN optical spectrum in VASP, 4 runs (107 to 110 atoms): 450 to 503 s each on 16 vCPUs (AMD EPYC)."]}